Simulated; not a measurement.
{"what": "One Ar atom of 50 eV hits a monolayer of MoS₂, along the normal, as an ion from a plasma would", "aimed_at": "point 1 of an evenly scattered sequence", "series": "Other records change one of the energy, the projectile, the angle, the aim and the surface.", "method": "Born–Oppenheimer dynamics on r²SCAN forces from plane-wave PAW DFT in VASP, at a cutoff of 400 eV, with the PAW files S_GW, Mo_sv_GW and Ar_GW, the Γ point, Gaussian smearing of 0.08 eV and no dipole correction. Our script moved the atoms by velocity Verlet, with a varying time step. The slab was relaxed in r²SCAN, to forces of 0.01 eV/Å, and starts at rest, with no thermal or zero-point motion. The Ar arrives as a neutral atom with 50 eV far from the surface, and stands for an ion that has been neutralised on its way in. Atoms over 7.1 Å to the side of the first contact have a weak friction, which takes up what would have spread sideways, unless the projectile has touched them or they're off their sites. Spin-polarised states are tried as atoms come loose. They're also tried every 70 steps while a bond is broken. Up to 32 more trials come every four steps while a recoil of B, C, N, O, S, Se, Mo or W that has been torn from its bonds has no moment, or has come back with a high spin (when a lower one is tried), and up to 20 of them every ten steps while a bond is broken and there's no spin. A torn recoil counts as loose. If a trial's state is lower, and the atom or group that gains the moment is loose, that gets the difference back as motion, having been pulled back by too high a state. Otherwise the difference is lost. Whatever comes clear of the slab is taken out of the cell, and its energy is corrected for the rest of its way by calculating it and the slab apart. The run ends 60 fs after the last atom had 1 eV or was on its way out, or at a limit of time or steps. It goes on for up to 510 fs after the hardest collision while a halogen, or a projectile heavier than He, is driven in and most of the energy is potential, since it may then rebound. If a bond has changed, or the slab has gained or lost an atom, it's then relaxed with its back held, which is a sudden quench. But this flight was stopped early, at 444 fs, and wasn't relaxed, so its greatest and closest values are those up to then. Any fall to another spin state that VASP made by itself, between trials, counts in the total's error.", "surface": "The sheet has the bulk crystal's lattice, and hangs free. For this impact it was repeated sideways, to 2.25 times the area. The cell is Mo₃₆S₇₂, over 314 Å², and 3.1 Å thick.", "known_errors": "This is one trajectory, and no yield or mean. The first collision changes smoothly with the aim and the energy, but what leaves and what damage stays can change wholly with a shift of a few tenths of an Å, as a real surface's vibrations would bring. The surface is undamaged, where one under a plasma is soon disordered. The electrons stay in their ground state, so an ion's neutralisation energy and any heating of the electrons are left out. Along the part of its path that lies no more than 1 Å outside the slab, Lindhard and Scharff's formula puts the projectile's loss to them at 2.9 eV (6% of its energy), which is only a rough guide for so slow an atom. The usual cells' sizes and frictions were tested with the learned potential NEP89 and a ZBL repulsion, on 780 impacts of Ar at 25 to 75 eV on 13 surfaces, against cells of about 800 to 1,500 atoms, which for the amorphous ones were wider but no deeper. The projectile's fate was the same in 97%, and the energy that it kept differed by a mean 0.4% of the impact's. Where either cell lost an atom off its top, both lost as many in about 70%. The counts of broken bonds differed by 28% of their mean. The sheet has no substrate, which would stiffen it, and could catch or send back what passes through. This sort of impact hasn't been checked against measurements.", "doubts": ["Some of these results are doubtful; see the notes after them."], "depths": "Depths count down from the host's top, which is the highest atom of its own elements in the slab at rest, outside any loose molecule, and are negative above that. Bonds are judged by distance.", "first_atoms_near_the_line_of_flight_in_r²SCAN": [{"atom": "S", "depth_Å": 0.0, "off_the_line_by_Å": 1.44, "bonded_to": "3 Mo", "its_shortest_bond_Å": 2.4, "Bader_charge_e": -0.65}, {"atom": "S", "depth_Å": 0.0, "off_the_line_by_Å": 1.89, "bonded_to": "3 Mo", "its_shortest_bond_Å": 2.4, "Bader_charge_e": -0.65}, {"atom": "Mo", "depth_Å": 1.56, "off_the_line_by_Å": 1.42, "bonded_to": "6 S", "its_shortest_bond_Å": 2.4, "Bader_charge_e": 1.29}, {"atom": "Mo", "depth_Å": 1.56, "off_the_line_by_Å": 1.91, "bonded_to": "6 S", "its_shortest_bond_Å": 2.4, "Bader_charge_e": 1.29}], "outcome_in_r²SCAN": "The Ar goes right through the slab, and keeps 6.15 eV (12.3% of its energy). Nothing else leaves within 444 fs. The computing time ran out before the impact was over, so the slab wasn't relaxed.", "the_trajectory_in_r²SCAN": {"fs": 444, "steps": 168, "its_closest_approaches_Å": {"Mo": 1.81, "S": 1.71}, "falls_to_a_lower_electronic_state": ["0.25 eV at 50 fs"], "what_came_clear": [{"what": "Ar", "through": "the back", "clear_after_fs": 146, "kinetic_energy_far_away_eV": 6.15, "degrees_from_the_normal": 2, "turned_by_degrees": 2, "cost_of_the_rest_of_its_way_when_taken_out_eV": 0.02}], "greatest_kinetic_energy_of_one_of_the_slab's_atoms_eV": {"S": {"in_the_trajectory": 4.32, "from_a_head-on_collision_of_two_free_atoms": 49.4}, "Mo": {"in_the_trajectory": 3.44, "from_a_head-on_collision_of_two_free_atoms": 41.51}}, "where_the_energy_is_at_the_end_eV": {"the_motion_of_all_that_left": 6.15, "the_motion_of_all_that_stayed": 13.97, "potential_energy": 24.95, "taken_up_by_friction": 3.86, "lost_in_changes_of_electronic_state": 0.49, "lost_by_the_total's_error": 0.58}, "some_steps": {"columns": ["fs", "the projectile's depth, Å", "its kinetic energy, eV", "its nearest atom, Å", "the slab's kinetic energy, eV", "the potential energy, eV"], "rows": [[0.8, -3.42, 50.02, "S 3.71", 0.0, -0.02], [5.0, -2.77, 49.91, "S 3.12", 0.0, 0.1], [9.2, -2.12, 49.04, "S 2.56", 0.0, 0.98], [13.5, -1.47, 45.43, "S 2.08", 0.11, 4.49], [18.0, -0.83, 37.1, "S 1.76", 1.01, 11.94], [19.0, -0.7, 35.08, "S 1.73", 1.45, 13.52], [23.2, -0.19, 28.12, "S 1.76", 4.33, 17.6], [29.0, 0.44, 22.38, "Mo 1.93", 6.89, 20.76], [43.0, 1.64, 12.9, "Mo 1.82", 12.94, 24.19], [75.7, 3.53, 5.27, "S 2.51", 15.5, 28.99], [112.8, 5.48, 6.07, "S 3.25", 12.05, 31.53], [136.7, 6.78, 6.17, "S 3.78", 13.67, 29.55], [177.9, null, null, null, 16.38, 26.21], [427.4, null, null, null, 13.26, 26.06]]}}, "the_hardest_collision": {"about": "The step with the greatest force on the projectile, before anything had left. Its potential energy counts from the slab at rest and the projectile far away, and is a single point in each method on r²SCAN's structures.", "fs": 19.0, "depth_Å": -0.7, "nearest_atom": "S", "distance_Å": 1.73, "r²SCAN_force_eV_per_Å": 18.5, "the_projectile's_kinetic_energy_eV": 35.08, "potential_energy_eV": {"r²SCAN": 13.52, "r²SCAN+rVV10": 13.34, "PBEsol": 12.44, "RPBE": 13.89}, "the_methods'_spread": "1.45 eV, which is 3% of the impact's energy"}, "starting_structure": {"about": "36 atoms at and beneath the first contact, relaxed in r²SCAN. All places are in Cartesian Å, with x and y from the aim, and z from the host's top. The line of flight crosses x = y = 0 at z = 2.00.", "cell": [[-19.039, 0.0, 0.0], [-9.52, -16.488, 0.0], [0.0, 0.0, 17.1]], "r²SCAN_gap_on_these_k-points_eV": 1.78, "atoms": ["S 0.25 -1.41 0.00", "S -1.33 1.34 0.00", "S 1.84 1.34 0.00", "S -2.92 -1.41 0.00", "S 3.43 -1.41 0.00", "S 0.25 4.08 0.00", "S -1.33 -4.16 0.00", "S 1.84 -4.16 0.00", "S -4.50 1.34 0.00", "S -2.92 4.08 0.00", "S 5.01 1.34 0.00", "S 3.43 4.08 0.00", "Mo -1.33 -0.50 -1.56", "Mo 1.84 -0.50 -1.56", "Mo 0.25 2.25 -1.56", "Mo 0.25 -3.25 -1.56", "Mo -2.92 2.25 -1.56", "Mo 3.43 2.25 -1.56", "Mo -2.92 -3.25 -1.56", "Mo -4.50 -0.50 -1.56", "Mo 3.43 -3.25 -1.56", "Mo 5.01 -0.50 -1.56", "Mo -1.33 5.00 -1.56", "Mo 1.84 5.00 -1.56", "S 0.25 -1.41 -3.11", "S -1.33 1.33 -3.11", "S 1.84 1.33 -3.11", "S -2.92 -1.41 -3.11", "S 3.43 -1.41 -3.11", "S 0.25 4.08 -3.11", "S -1.33 -4.16 -3.11", "S 1.84 -4.16 -3.11", "S -4.50 1.33 -3.11", "S -2.92 4.08 -3.11", "S 5.01 1.33 -3.11", "S 3.43 4.08 -3.11"]}, "notes_on_the_results": {"doubts": ["The run reached its limit of computing time at 444 fs, while an atom was still fast or loose or might rebound, so more might yet have happened."]}, "run_times": ["r²SCAN relaxation in VASP (108 atoms): 1,553 s on 32 vCPUs (AMD EPYC).", "single points of a free atom or molecule in VASP, in several spin states (r²SCAN) (1 atoms): 32 s on 16 vCPUs (AMD EPYC).", "a leg of a r²SCAN trajectory in VASP, 13 runs (109 atoms): 7,313 to 23,083 s each on 32 vCPUs (AMD EPYC, Intel Xeon).", "single points in VASP (r²SCAN, r²SCAN+rVV10, PBEsol, RPBE), 2 runs (108 to 109 atoms): 988 to 1,070 s each on 32 vCPUs (AMD EPYC, Intel Xeon).", "single points of a free atom or molecule in VASP, in several spin states (r²SCAN, r²SCAN+rVV10, PBEsol, RPBE) (1 atoms): 54 s on 16 vCPUs (AMD EPYC).", "r²SCAN single point in VASP, with Bader's charges by critic2 (108 atoms): 309 s on 32 vCPUs (AMD EPYC)."]}